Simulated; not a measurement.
{"step": "AlH(CH3)F* → AlHF* + CH3*", "face": "γ-TiAl(110)", "about": "Part of a network of reactions for the thermal atomic layer deposition of TiAl on itself. The slab was cut from the crystal at rev-vdW-DF2's lattice (a = 2.808, c = 4.064 Å), and is 8.4 Å thick, with its lowest 57% of atoms held and Al outermost. Its indices are those of the usual four-atom cell, whose a is √2 times that one. In rev-vdW-DF2 it had the lowest surface energy, by only 1 to 3%, of 8 endings of 5 low-index faces that aren't polar, each in its smallest cell, at chemical potentials midway between those of the film's equilibria with its two neighbouring solids. In rev-vdW-DF2's tests of this slab with Cl, CO and an adatom, a finer k-mesh than the energies' moved an energy of adsorption by up to 0.02 eV (1.3%), a wider cell (where the site was the same) by 0.02 eV (1.4%), and more held layers by 0.09 eV (6.0%), where the percentages are of those energies' mean size. The film is taken to be this form of the crystal, though it may grow in another, or be amorphous. The clean slab has no moment in rev-vdW-DF2, but r²SCAN+rVV10 has a magnetic state that is 5 meV an atom lower, which isn't used.", "method": "Plane-wave PAW DFT in our DFT code. rev-vdW-DF2 made the structures and vibrations, from starts that learned potentials proposed, and r²SCAN+rVV10, optB88-vdW and RPBE are single points on those structures. optB88-vdW is close kin to rev-vdW-DF2, so their agreement shows little, and RPBE has no dispersion, so it binds large fragments too weakly. A star marks what is adsorbed. Each fragment is alone in its cell on a clean face, where a film that grows is crowded and rough. Energies are electronic, with no zero-point energy unless they say so. The slab is Al48Ti36, with its lowest 48 atoms held, in a cell of 1.37 nm² by 25 Å, with a dipole correction. Its k-mesh is 2×2 shifted for structures and 3×3 for energies, which are extrapolated from a Gaussian smearing of 0.2 eV. Each energy had a search for lower electronic states. rev-vdW-DF2's also tested for a magnet, and the other methods have spin only where it found one. Wavenumbers are with the slab held still, so by the reduced mass the stretch of a bond to one of its atoms is too low, by up to about half where that atom is much the lighter. Reactants and products are each at their lowest found, and apart, from runs that aren't among those timed here. Free molecules and solids were relaxed in rev-vdW-DF2 too, in cells and meshes of their own, and each method has one cutoff for them and the slab. Atoms count as bonded within 1.22 times the sum of their covalent radii plus 0.1 Å, and hollows of different stacking aren't told apart.", "search": "The learned potential PET-MAD began 18 scans and 40 guesses with the bonds half made, and refined the lowest, which it also tried at 24 other places. Another learned potential climbed from 32 copies of the lowest tops. DFT tried 4 of the lowest paths, and a lower one may exist. Moves between sites and conformers are taken to be faster than the step. One calculator jumped between all these structures, which is the likely cause of any warning on its trajectory's energy.", "known_errors": ["Against 15 barriers of small molecules on Ru, Rh, Ir and NiAl, derived from measurements (three are those of functionals that match molecular beams, one of them RPBE), the mean absolute error was 0.41 eV (46% of the mean size) in rev-vdW-DF2, 0.50 (55%) in r²SCAN+rVV10, 0.35 (39%) in optB88-vdW and 0.16 (18%) in RPBE. On average rev-vdW-DF2 put the 7 from the gas 0.56 eV (77%) too low, the 5 splittings on the surface 0.29 eV (31%) too low and the 3 recombinations 0.28 eV (22%) too high. In rev-vdW-DF2, 29 differences between them of over 0.2 eV (0.87 on average) were 58% off, and 86% had the right sign. So rev-vdW-DF2 missed our pass mark (0.2 eV and 25%, with differences under 50% off and 85% right in sign). RPBE met it. Trends between faces are barely tested. No measured case had a halogen, a precursor or a large ligand, or was on Mo or a silicide.", "In all 26 whole reactions that were checked against tabulated enthalpies (of metal halides, carbonyls and RuO₄), all four methods put the way from the gaseous precursor to the film too far uphill, by a mean 1.6 to 1.9 eV a molecule (47% to 57% of the mean size). Their spread doesn't show this error, and how it's shared among the steps is unknown.", "A random 162 steps were searched again on PET-MAD alone, about three times as hard and from another seed. In rev-vdW-DF2 its top was over 0.1 eV lower (about 14% of a typical barrier) in 24, and that much higher in 11. Only 10 of the lower ones were converged saddles that lead to the products, and those were at most 0.5 eV lower.", "As a test of the program alone, VASP made r²SCAN+rVV10 single points on the same structures for 1099 steps of smaller fragments without spin. Its barriers differed from our DFT code's by a mean 0.004 eV (0.6% of their mean size), and by at most 0.03."], "outcome": "The top is a saddle that was converged on DFT's forces, with a negative curvature along its mode. DFT relaxations from its two sides gave the structures before and after it. Those could stop at 0.05 eV/Å, so either may be a shelf and no true minimum. The Al–C distance is already 2.81 Å in the minimum before this saddle, which is past what counts as a bond. DFT also followed that first stretch, and its top lies 0.20 eV lower in rev-vdW-DF2, though that is no converged saddle.", "top_above_the_reactants_eV": {"rev-vdW-DF2": 0.82, "r²SCAN+rVV10": 0.87, "optB88-vdW": 0.81, "RPBE": 0.77, "range": "0.10 eV, 12% of their mean size (0.06 eV without RPBE)"}, "top_above_the_free_molecule_eV": {"rev-vdW-DF2": -1.04, "r²SCAN+rVV10": -1.27, "optB88-vdW": -1.0, "RPBE": -0.49, "range": "0.78 eV, 82% of their mean size (0.27 eV without RPBE)", "signs": "agree"}, "reaction_energy_eV": {"rev-vdW-DF2": 0.5, "r²SCAN+rVV10": 0.59, "optB88-vdW": 0.44, "RPBE": 0.39, "range": "0.20 eV, 42% of their mean size (0.15 eV without RPBE)", "signs": "agree"}, "rates": {"about": "By transition-state theory, at kT/h over the highest in free energy of the top and the two sides, with no tunnelling, diffusion or count of equivalent paths. Where two fragments meet, a constant is per site, and is to be multiplied by both coverages. The adsorbate's atoms vibrate harmonically on a rigid slab, with imaginary modes and those under 50 cm⁻¹ raised to that, which understates the entropy of what is loosely bound.", "°C": [200, 300, 400], "forward": {"rev-vdW-DF2_zero_point_change_to_the_top_eV": -0.02, "rev-vdW-DF2_prefactor_over_the_top_at_300_°C_per_s": "8.4e+12", "log10_rate_constant_per_s": {"rev-vdW-DF2": [4.3, 5.9, 6.9], "r²SCAN+rVV10": [3.8, 5.5, 6.6], "optB88-vdW": [4.4, 5.9, 7.0], "RPBE": [4.9, 6.3, 7.3], "range": [1.1, 0.8, 0.7], "range_without_RPBE": [0.6, 0.4, 0.4]}}, "backward": {"rev-vdW-DF2_zero_point_change_to_the_top_eV": -0.01, "rev-vdW-DF2_prefactor_over_the_top_at_300_°C_per_s": "2.6e+12", "log10_rate_constant_per_s": {"rev-vdW-DF2": [9.1, 9.7, 10.1], "r²SCAN+rVV10": [9.5, 10.0, 10.4], "optB88-vdW": [8.6, 9.2, 9.7], "RPBE": [8.5, 9.2, 9.7], "range": [1.0, 0.8, 0.7], "range_without_RPBE": [0.9, 0.8, 0.7]}}, "from_the_gas": {"about": "Of an ideal gas that is trapped at every collision, and then either leaves or takes this step, on 15 sites a nm².", "collisions_per_site_and_s_at_10_Pa": [10000.0, 9300.0, 8600.0], "log10_chance_per_collision": {"rev-vdW-DF2": [0.0, 0.0, 0.0], "r²SCAN+rVV10": [0.0, 0.0, 0.0], "optB88-vdW": [0.0, 0.0, 0.0], "RPBE": [-0.2, -0.7, -1.1], "range": [0.2, 0.7, 1.1], "range_without_RPBE": [0.0, 0.0, 0.0]}}}, "in_rev-vdW-DF2": {"apart": {"AlH(CH3)F*": "Al to 2 Al and 2 Ti; F to 1 Al; H to 1 Ti", "AlHF*": "Al to 4 Al and 1 Ti; F to 1 Al", "CH3*": "C to 1 Al"}, "along_the_path": {"before": {"eV_against_the_top_on_the_structures_mesh": -0.2, "parting_Al1–C2_Å": 2.81, "bonded": "Al to 4 Al and 1 Ti; C to 1 Al; H to 1 Al"}, "top": {"eV_against_the_top_on_the_structures_mesh": 0.0, "parting_Al1–C2_Å": 3.57, "bonded": "Al to 4 Al and 1 Ti; C to 1 Al; H to 1 Al"}, "after": {"eV_against_the_top_on_the_structures_mesh": -0.03, "parting_Al1–C2_Å": 3.8, "bonded": "Al to 4 Al and 1 Ti; C to 2 Al; H to 1 Al"}}, "at_the_top": {"bonds_to_the_slab_Å": {"Al1–Al(s)": [2.58, 2.8, 2.94, 3.16], "Al1–Ti(s)": [2.6], "C2–Al(s)": [2.08], "H7–Al(s)": [1.74]}, "own_bonds_Å": {"C2–H3": 1.1, "C2–H4": 1.1, "C2–H5": 1.11, "Al1–F6": 1.68, "Al1–H7": 1.81}, "bader_charge_e": -1.54, "bader_charges_e": {"Al1": 0.96, "C2": -0.74, "H3": 0.04, "H4": 0.03, "H5": -0.07, "F6": -0.89, "H7": -0.87}, "work_function_eV": {"clean": 4.29, "with_it": 4.61}, "d_band_centre_of_the_bonded_atoms_when_clean_eV": 1.13, "largest_move_of_a_slab_atom_Å": 0.26, "wavenumbers_cm-1": "55i 45 65 103 117 155 207 241 395 495 553 601 767 1053 1192 1333 1355 1382 2820 2929 3003", "structure_Å": "Al1 0.00 0.00 1.27; C2 1.98 2.90 1.90; H3 1.07 2.64 2.46; H4 2.87 2.48 2.40; H5 2.10 4.00 2.06; F6 -0.55 0.41 2.80; H7 1.51 -0.87 1.78; Ti(s) -0.14 0.45 -1.29; Al(s) -2.23 1.83 -0.01; Al(s) 1.94 1.87 0.09; Al(s) 2.11 -0.98 0.15; Al(s) -2.29 -0.97 -0.01"}}, "notes": ["No barrier was sought between the gas and its adsorbed state."], "run_times": ["a search for a fragment's poses with the learned potential PET-MAD (91 atoms): 476 s on 16 vCPUs (AMD EPYC).", "a search for a step's saddles with the learned potential PET-MAD (91 atoms): 1,158 s on 16 vCPUs (AMD EPYC).", "rev-vdW-DF2 search for a saddle and its ends in our DFT code, with the learned potential PET-MAD choosing the steps, 3 runs (91 atoms): 461 to 2,503 s each on 16 vCPUs (AMD EPYC, Intel Xeon).", "rev-vdW-DF2 relaxation of a slab in our DFT code (84 atoms): 24 s on 16 vCPUs (AMD EPYC).", "rev-vdW-DF2 single point on a slab in our DFT code, with a search for lower electronic states, 3 runs (84 to 91 atoms): 22 to 995 s each on 16 vCPUs (AMD EPYC, Intel Xeon).", "r²SCAN+rVV10 single point on a slab in our DFT code, with a search for lower electronic states, 2 runs (84 to 91 atoms): 85 to 161 s each on 16 vCPUs (AMD EPYC).", "optB88-vdW single point on a slab in our DFT code, with a search for lower electronic states, 2 runs (84 to 91 atoms): 35 to 52 s each on 16 vCPUs (AMD EPYC).", "RPBE single point on a slab in our DFT code, with a search for lower electronic states, 2 runs (84 to 91 atoms): 26 to 89 s each on 16 vCPUs (AMD EPYC, Intel Xeon).", "searches for saddles and their ends with a learned potential, and not DFT (91 atoms): 46 s on one shared H100.", "rev-vdW-DF2 force constants of an adsorbate by finite differences in our DFT code, 2 runs (91 atoms): 311 to 371 s each on 16 vCPUs (AMD EPYC)."]}